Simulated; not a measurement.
{"formula": "C6H5Cu2N5", "space_group": "P2_1/c", "property": "effective masses", "method": {"name": "r²SCAN+rVV10 without spin–orbit coupling or phonons, as the bare bands' conductivity masses, averaged over each edge's carriers at 300 K", "program": "The DFT code and BoltzTraP2 26.3.1"}, "notes": ["A carrier's mass is the harmonic mean over directions.", "The distance to the next band is the least at one k-point, among the states within 0.1 eV of the edge.", "A density-of-states mass gives the effective density of states at 300 K, and can lie under the conductivity mass where a band isn't parabolic.", "Values are capped at 50 mₑ. A heavier mass is only rough, and the interpolation's noise can make it far too light.", "Coordinates of k are in the reciprocal axes of the conventional cell.", "The remaining notes are on the crystal's structure and ground state.", "The gap in r²SCAN+rVV10 is typically 20 to 30% too narrow, by our tests."], "caution": "Some of these results are doubtful; see the notes after them.", "values": {"electron_mass_mₑ": "over 50", "electron_masses_by_direction_mₑ": {"at 18° from [10−1]": "over 50", "across that direction": "over 50"}, "electron_density_of_states_mass_mₑ": 24, "effective_density_of_conduction_states_at_300_K_per_cm3": 3e+21, "conduction_bottom_at": "near k = (0.29, 0, 0.33)", "distance_to_the_next_conduction_band_eV": 0.0, "hole_mass_mₑ": 4.0, "hole_masses_by_direction_mₑ": {"at 4° from [101]": 2.0, "at 7° from [10−1]": 7.2, "along b": 8.3}, "hole_density_of_states_mass_mₑ": 6.0, "effective_density_of_valence_states_at_300_K_per_cm3": 3.6e+20, "valence_top_at": "near k = (0.29, 0, 0.33)", "distance_to_the_next_valence_band_eV": 0.0}, "structure": {"cell": {"a": 7.113, "b": 14.735, "c": 7.484, "beta": 92.36}, "sites": [["Cu", "4e", 0.0194, 0.0655, 0.0911], ["Cu", "4e", 0.4738, 0.0586, 0.6077], ["C", "4e", 0.0729, 0.7432, 0.9536], ["C", "4e", 0.1616, 0.0416, 0.8727], ["C", "4e", 0.1812, 0.6637, 0.935], ["C", "4e", 0.3242, 0.6731, 0.3616], ["C", "4e", 0.3388, 0.0466, 0.372], ["C", "4e", 0.4298, 0.7493, 0.8457], ["N", "4e", 0.1051, 0.239, 0.4923], ["N", "4e", 0.1456, 0.6749, 0.4137], ["N", "4e", 0.2089, 0.068, 0.2793], ["N", "4e", 0.2876, 0.0591, 0.7822], ["N", "4e", 0.3568, 0.6671, 0.8827], ["H", "4e", 0.1224, 0.5977, 0.9645], ["H", "4e", 0.1507, 0.1802, 0.4384], ["H", "4e", 0.1654, 0.2025, 0.9527], ["H", "4e", 0.382, 0.607, 0.3317], ["H", "4e", 0.4262, 0.2484, 0.1958]], "relaxed_in": "r²SCAN+rVV10", "starting_structure": "a measured one from the Crystallography Open Database"}, "ground_state": {"method": "r²SCAN+rVV10", "program": "dft", "energy_above_hull_meV_per_atom": 219, "magnetic_order": "none"}, "notes_on_the_results": {"notes": ["Electrons, whose edge lies at a point near k = (0.29, 0, 0.33): 270 mₑ at 18° from [10−1] and 52 across that direction, with a harmonic mean of 71. Their density-of-states mass, with all bands and valleys, is 24.5 mₑ. At the edge's own wavevector, the next band lies 0.02 eV higher. Among the states within 0.1 eV of the edge, that vertical distance falls to zero.", "The remaining notes are on the crystal's structure and ground state.", "Its volume ends 7% smaller and its cell's c ends 7% shorter than in the measured structure from which it began."], "on_the_method": {"known_error": "We have no test on bands as narrow as its electrons' and holes', whose masses depend strongly on the functional, and whose real carriers often hop as small polarons."}}, "run_times": {"this_property": ["r²SCAN+rVV10 single point with band energies, 6 runs (72 atoms, 12 k-points): from 10 s (bands at 2 k-points) to 2.6 min (bands at 320 k-points) on 16 vCPUs (AMD EPYC), summing to 8.8 min.", "BoltzTraP2, band interpolation and Boltzmann transport (72 atoms, 13 bands, 423 irreducible k-points): 4 s on 4 vCPUs (AMD EPYC).", "Together these used 2.3 vCPU-hours."]}}